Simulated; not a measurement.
{"formula": "Fe2Ru2Ir5", "space_group": "C2/m", "property": "magnetocrystalline anisotropy and orbital moments", "method": {"name": "r²SCAN with spin–orbit coupling, in the projected form, by second variation, summed by tetrahedra", "program": "dft", "known_error": "On 20 ferromagnetic metals in our tests, given their measured structures and orders, it had the measured easy direction for 16 and the anisotropy constant within a factor of two for 10, but another order can reverse its sign. r²SCAN has no unique form for spins that can tilt. On 60 random magnets with small cells, in the DFT code but with smearing, older PAW data and coarser k-meshes, the spin–orbit part in its multicollinear form, which we trust less, differed from the projected form's by a median of 21%, and had the other sign for 6. In the projected form, second variation came within 10% of self-consistent runs for 56 of the 58 of those that had both."}, "notes": ["In the calculated order, spins are opposed in all of the Fe–Fe pairs at 2.74 Å and in none at 3.81 Å. The real crystal's pattern can be another.", "With so heavy an element, second variation can be a third off a self-consistent result.", "The anisotropy is for 0 K, and includes the dipolar energy. We haven't tested the orbital moments against measurements.", "An element's sites are numbered as they come in the structure.", "The remaining notes are on the crystal's structure and ground state.", "r²SCAN puts the magnetic metals Cr, Fe and Co too low in energy beside many of their compounds, so one that has been made can seem unstable, most of all where that element is among its competing phases.", "r²SCAN can give a metal moments that are too large, or that the real one lacks, and can choose the wrong order."], "values": {"anisotropy_constant_MJ_per_m3": 1.65, "anisotropy_energy_meV_per_magnetic_atom": 0.63, "easy_axis": "[−0.14 0 1]", "hard_axis": "[101]", "direction_is_clear_of_the_k_point_error": true, "orbital_moments_μB": {"spins along [−0.14 0 1]": {"Fe": 0.092, "Ru": 0.008, "Ir2": 0.025, "Ir3": 0.012}, "spins along b": {"Fe": 0.092, "Ru": 0.018, "Ir2": 0.003, "Ir3": 0.001}}}, "structure": {"cell": {"a": 11.195, "b": 3.813, "c": 6.036, "beta": 107.83}, "sites": [["Fe", "4i", 0.2206, 0, 0.3293], ["Ru", "4i", 0.3316, 0, 0.0056], ["Ir", "2a", 0, 0, 0], ["Ir", "4i", 0.1155, 0, 0.6705], ["Ir", "4i", 0.441, 0, 0.6671]], "relaxed_in": "r²SCAN", "starting_structure": "a calculated one from the Alexandria database"}, "ground_state": {"method": "r²SCAN", "program": "dft", "energy_above_hull_meV_per_atom": 85, "magnetic_order": "antiferromagnetic"}, "notes_on_the_results": {"notes": ["Spin–orbit coupling is added to the collinear state by second variation. In r²SCAN the spin moments within atomic spheres are Fe ±3.02, Ru ±0.15, Ir2 ±0.04 μB.", "The easiest direction is [−0.14 0 1]. Spins along b cost 0.63 meV per magnetic atom more, and along [101], the hardest, 4.00. The barrier between the first two is K = 1.65 MJ/m³, to within about 0.34 from the k-points and how they are summed.", "In meV per magnetic atom, the energy along b less that along [−0.14 0 1] is made of +0.372 from spin–orbit coupling in second variation with smearing, +0.264 from removing the smearing and −0.007 from the dipolar fields between the atoms (without a sample's shape). Half the change in each element's spin–orbit energy is Fe −0.003, Ru −0.324, Ir +0.614. That splits what two elements cause together equally between them, and would add up to the first part if second order were exact. The shares leave out what removing the smearing adds, so they are at best a rough guide to which element causes the anisotropy.", "Orbital moments are means over a site's atoms, projected on orthogonalised (Löwdin) atomic orbitals, in second variation, and positive where parallel to the atom's spin.", "The dipolar part is summed over the spin density of the run without spin–orbit coupling. It leaves out each atom's field on itself, taking an atom to be all the points that lie nearest to it.", "In its projected form, r²SCAN sees the spin density only along the direction that is being tested, so a tilt of the spins away from that direction has no exchange field.", "The finest k-mesh has 9,720 points. The directions' energies are summed on it by tetrahedra, which have no smearing but converge more slowly with the k-mesh. The density, the spin and orbital moments and the elements' shares have a Gaussian smearing of 0.1 eV. The PAW data and the cutoff, of 627 eV, are the defaults of the DFT code."]}, "run_times": {"this_property": ["r²SCAN single point (9 atoms, 360 k-points, spin-polarised): 46 s on 8 vCPUs (Intel Xeon).", "NumPy and SciPy, dipolar sum over the spin density: 4 s on 8 vCPUs (Intel Xeon).", "r²SCAN single point with force-theorem magnetic anisotropy, continued from the converged state, 2 runs (9 atoms, 360 k-points, spin-polarised): 9.2 min (2,880-point k-mesh for the non-self-consistent bands) and 28 min (9,720-point k-mesh for the non-self-consistent bands) on 8 vCPUs (Intel Xeon).", "Together these used 5.0 vCPU-hours."]}}